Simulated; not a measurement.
{"formula": "Fe2CoPt", "space_group": "P4/mmm", "property": "relaxed structure and formation energy", "method": {"name": "r²SCAN", "program": "dft", "known_error": "On magnetic metals in our tests, it missed measured formation enthalpies by 0.08 eV per atom and volumes by 2% on average. Its competing phases and elements may have used any of our builds. Put on one zero, their energies agreed within 0.13 meV per atom in nine of ten, but about one magnetic run in fifty ended in another state."}, "notes": ["A learned potential took the relaxation's first steps, and DFT finished it. No distortion of lower symmetry was looked for, except any that an order of spins or orbitals brings, so the crystal may be unstable against one.", "The values with spin–orbit coupling rest on a further run, with no atom moved and the spins started along c. All the others leave it out.", "The hull is built from a list of measured and predicted phases of these elements, in the same method. Most of those were relaxed by a learned potential and then loosely by DFT, which in a few left the potential's cell as it was.", "In our tests the cohesive energies of 22 transition metals missed by 0.4 eV per atom on average, and a compound carries its elements' errors in proportion.", "The states at the Fermi level are averaged over about 0.1 eV.", "The formation energy is relative to ferromagnetic bcc Fe, ferromagnetic fcc Co (lower in r²SCAN than its usual form) and fcc Pt.", "Our list of phases has no other structure of this formula, so none was compared.", "r²SCAN puts the magnetic metals Cr, Fe and Co too low in energy beside many of their compounds, so one that has been made can seem unstable, most of all where that element is among its competing phases. In our tests, the formation energies of CoSb, Co₂P, Zr₂Co, HfCo₂, FeGe, FeSi and Cr₃Si lay about 0.1 to 0.2 eV per atom above measured ones, but those of Pt's alloys with Cr or Fe (CrPt₃, FePt, FePt₃ and Fe₃Pt) lay about as far below.", "r²SCAN can give a metal moments that are too large, or that the real one lacks, and can choose the wrong order."], "structure": {"cell": {"a": 2.803, "c": 6.461}, "sites": [["Fe", "2g", 0, 0, 0.226], ["Co", "1c", 0.5, 0.5, 0], ["Pt", "1d", 0.5, 0.5, 0.5]], "relaxed_in": "r²SCAN", "before_relaxation": {"source": "a calculated one from the Alexandria database", "space_group": "P4/mmm", "cell": {"a": 2.753, "c": 6.757}, "sites": [["Fe", "2g", 0, 0, 0.2237], ["Co", "1c", 0.5, 0.5, 0], ["Pt", "1d", 0.5, 0.5, 0.5]]}}, "values": {"formation_energy_eV_per_atom": -0.218, "energy_above_hull_meV_per_atom": 62, "cohesive_energy_eV_per_atom": 5.15, "band_gap_eV": 0.0, "states_at_fermi_level_per_eV_per_atom": 0.46, "unenhanced_sommerfeld_coefficient_mJ_per_K2_per_mol_of_atoms": 1.08, "density_g_per_cm3": 11.96, "volume_Å3_per_atom": 12.69, "magnetic_order": "antiferromagnetic", "kind_of_order_is_decided_in_this_method": true, "net_moment_μB_per_formula_unit": 0.0, "formation_energy_with_spin_orbit_eV_per_atom": -0.21, "band_gap_with_spin_orbit_eV": 0.0, "states_at_fermi_level_with_spin_orbit_per_eV_per_atom": 0.47, "dimensions_of_bonding": 3, "is_polar": false, "nearest_neighbours_Å": {"Fe–Co": 2.46, "Fe–Pt": 2.66}, "neighbours": {"Fe": "4 Co at 2.46 Å, 4 Pt at 2.66 Å and 5 Fe (4 at 2.80 and 1 at 2.92 Å)", "Co": "8 Fe at 2.46 Å and 4 Co at 2.80 Å [distorted cuboctahedron]", "Pt": "8 Fe at 2.66 Å and 4 Pt at 2.80 Å [cuboctahedron]"}, "shortest_distances_of_other_pairs_Å": {"Co–Pt": 3.23}, "lowest_mixture_of_other_formulas": [{"formula": "FeCo", "space_group": "Pm-3m", "share_of_atoms": 0.5, "formation_energy_eV_per_atom": -0.219, "structure_is_from": "the Materials Project"}, {"formula": "FePt", "space_group": "P4/mmm", "share_of_atoms": 0.5, "formation_energy_eV_per_atom": -0.341, "structure_is_from": "the Materials Project"}], "energy_above_that_mixture_meV_per_atom": 62}, "run_times": {"relaxation_and_ground_state": ["The learned potential PET-OMat, first guess at the structure, which DFT may not use (4 atoms): 7 s on 4 vCPUs (AMD EPYC).", "r²SCAN single point, 15 runs: from 6 s (4 atoms, 196 k-points, spin-polarised) to 27 s (8 atoms, 400 k-points, spin-polarised, light settings) on 4 vCPUs (AMD EPYC), summing to 3.7 min.", "r²SCAN single point, 3 runs (8 atoms, spin-polarised): from 10 s (400 k-points, light settings) to 19 s (2,166 k-points) on 16 vCPUs (AMD EPYC), summing to 39 s.", "r²SCAN relaxation (4 atoms, 726 k-points, spin-polarised, 6 steps): 21 s on 4 vCPUs (AMD EPYC).", "r²SCAN relaxation, 4 runs (spin-polarised): from 16 s (8 atoms, 507 k-points, 6 steps) to 30 s (8 atoms, 360 k-points, 7 steps) on 16 vCPUs (AMD EPYC), summing to 95 s.", "r²SCAN single point with band energies (8 atoms, 2,166 k-points, bands at 223 k-points, spin-polarised): 26 s on 16 vCPUs (AMD EPYC).", "r²SCAN single point with density of states (8 atoms, 200 k-points, 1,600-point k-mesh for the density of states, spin-polarised): 13 s on 16 vCPUs (AMD EPYC).", "r²SCAN+SOC single point with density of states (8 atoms, 200 k-points, 1,600-point k-mesh for the density of states): 30 s on 16 vCPUs (AMD EPYC).", "Together these used 71 vCPU-minutes."]}}